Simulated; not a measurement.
{"formula": "CaMg2In9", "space_group": "P4/mmm", "property": "electric field gradients and quadrupole couplings", "method": {"name": "r²SCAN", "program": "dft", "known_error": "In our tests on 74 crystals, 83 quadrupole couplings of various elements lay typically 10% from the measured ones, and within 25% four times in five, though small ones can be far off."}, "notes": ["The gradients are for atoms at rest. Vzz is the tensor's principal value of largest size. A coupling is the size of eQVzz/h, for the isotope's tabulated quadrupole moment Q (Stone, IAEA, INDC(NDS)-0833, 2021). A site's number counts its element's sites in the structure's order.", "Spin–orbit coupling is left out, which can move the gradients at and beside In. In our tests it moved some heavy elements' by next to nothing, and Bi's in Bi₂Se₃ by over half."], "caution": "Some of these results are doubtful; see the notes after them.", "structure": {"cell": {"a": 4.637, "c": 13.832}, "sites": [["Ca", "1a", 0, 0, 0], ["Mg", "2g", 0, 0, 0.3335], ["In", "1c", 0.5, 0.5, 0], ["In", "2e", 0, 0.5, 0.5], ["In", "2h", 0.5, 0.5, 0.3355], ["In", "4i", 0, 0.5, 0.174]], "relaxed_in": "r²SCAN", "starting_structure": "a calculated one from the Alexandria database"}, "values": {"sites": {"Ca": {"Vzz_1e21_V_per_m2": 0.26, "asymmetry": 0.0, "isotope": "43Ca", "quadrupole_coupling_size_MHz": 0.259, "highest_NQR_line_MHz": 0.055}, "Mg": {"Vzz_1e21_V_per_m2": -0.03}, "In1": {"Vzz_1e21_V_per_m2": 7.46, "asymmetry": 0.0, "Vzz_axis": "along c", "isotope": "115In", "quadrupole_coupling_size_MHz": 139, "highest_NQR_line_MHz": 23.2}, "In2": {"Vzz_1e21_V_per_m2": 2.73, "asymmetry": 0.6, "Vzz_axis": "at right angles to c", "isotope": "115In", "quadrupole_coupling_size_MHz": 50.9, "highest_NQR_line_MHz": 8.24}, "In3": {"Vzz_1e21_V_per_m2": 1.52, "asymmetry": 0.0, "Vzz_axis": "along c", "isotope": "115In", "quadrupole_coupling_size_MHz": 28.3, "highest_NQR_line_MHz": 4.72}, "In4": {"Vzz_1e21_V_per_m2": 4.93, "asymmetry": 0.35, "Vzz_axis": "at right angles to c", "isotope": "115In", "quadrupole_coupling_size_MHz": 91.9, "highest_NQR_line_MHz": 15.2}}}, "ground_state": {"method": "r²SCAN", "program": "dft", "energy_above_hull_meV_per_atom": 26, "magnetic_order": "none"}, "notes_on_the_results": {"notes": ["At In2, a coarser mesh of k-points changes the gradient by 7%.", "At In3, a coarser mesh of k-points changes the gradient by 13%.", "By Löwdin's projections, In1's p orbital along the axis of Vzz holds 0.54 electrons, and the two across it 0.70 each on average; In2's p orbital along the axis of Vzz holds 0.60 electrons, and the two across it 0.75 each on average; In4's p orbital along the axis of Vzz holds 0.59 electrons, and the two across it 0.75 each on average. These counts move charge from anions to cations, so they compare only between sites with like neighbours, and to about 0.03 electron. In our tests an imbalance of under 0.2 electron followed the gradient poorly.", "At Ca and Mg, a coarser mesh of k-points may change the gradient by up to a quarter, or by 0.04 × 10²¹ V/m² where it is small.", "At Mg the asymmetry comes out as 0.00, and 25Mg's coupling and highest NQR line as 0.146 and 0.044 MHz. Only Vzz is given as a value, and it shows only that the gradient is near zero, since in a metal so small a one may be mostly the k-mesh's noise."]}, "run_times": {"this_property": ["r²SCAN single point with electric field gradients (12 atoms, 600 k-points): 10 s on 16 vCPUs (AMD EPYC).", "r²SCAN single point with electric field gradients (12 atoms, 288 k-points): 25 s on 4 vCPUs (AMD EPYC).", "r²SCAN single point (12 atoms, 288 k-points): 30 s on 4 vCPUs (AMD EPYC).", "Together these used 6.3 vCPU-minutes."]}}